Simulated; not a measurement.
{"material": "amorphous SiO₂/largely crystalline HfO₂ with an oxide layer of 50% Ba and 50% Ga", "family": "dipole layers between amorphous silica and largely crystalline hafnia", "design": {"dopant": "Ga", "codopant": "Ba", "share": 50}, "added_cations_1e14_per_cm2": {"Ba": 3.63, "Ga": 3.63}, "method": "Learned potentials made this structure. NEP89 quenched the two films, and PET-MAD relaxed them, and then, with every mass set to 25 u, melted the middle of the stack at 5000 K, held it at 3200 K for 4.5 ps, cooled it to 1400 K in 9 ps and then to 100 K, and relaxed it. r²SCAN at 500 eV (PAW, Γ point, dipole correction) then relaxed it for up to 12 steps, towards 0.12 eV/Å. Atoms tagged 0 stayed where the potentials put them, and those tagged 2 moved as one body. The undoped stacks' and crystalline oxides' values were calculated beforehand in the DFT code, with the same PAW files. A threshold shift is the vacuum step of a blank, which is the same stack with a layer of HfO₂, less this stack's.", "check_against_measurements": "This method missed its check: for six elements, differences between mean shifts were 0.32 V off, where 0.25 was allowed and predicting no change gives 0.44. That supports a large change's direction, and not its size. The other quantities are unchecked. No measured shift was compared for Ba. No measured shift was compared for Ga.", "limits": "There is no silicon channel, gate metal or fixed charge, and the layer was put at the interface by hand. The potentials have no explicit long-range electrostatics. PET-MAD's energies favour large dipoles more than r²SCAN's do, so it probably exaggerates differences between layers. The slab's free faces can set its gap. The melt's height is fixed by an assumed volume for each oxide, which the added thickness mostly repeats.", "note": "This is one small glass. Its step scatters from glass to glass by 0.6 to 1.2 V, depending on the layer, so only the mean of many is a prediction. A state's shares are as the DFT code divides it among the atoms, and another division would give other shares.", "zero_of_the_shifts": "The blank only adds HfO₂ to HfO₂, which should shift nothing, yet its vacuum step lies 0.26 ± 0.05 V from that of the stack with no layer, for an unknown cause. So the zero of these shifts is unsure by about that much, and those from the blank were mostly more negative than the measured ones.", "threshold_shift_of_all_cells_V": {"mean": -0.695, "standard_error": 0.082, "cells": 128, "mean_from_the_stack_with_no_layer": -0.43}, "r2SCAN": {"vacuum_step_hafnia_less_silica_eV": 0.298, "slab_gap_eV": 2.299, "highest_filled_state_shares": {"Si": 0.0, "O": 0.94, "Hf": 0.04, "Ba": 0.01, "Ga": 0.01}, "lowest_empty_state_shares": {"Si": 0.04, "O": 0.53, "Hf": 0.0, "Ba": 0.04, "Ga": 0.38}, "threshold_shift_V": -1.842, "largest_force_left_eV_per_angstrom": 0.433, "dopants": {"Ba": {"effective_coordination_number": 5.66, "oxygen_bond_angstrom": 2.689, "share_of_its_oxygens_on_Si": 0.33, "share_of_its_oxygens_on_Hf": 0.67}, "Ga": {"effective_coordination_number": 3.64, "oxygen_bond_angstrom": 1.84, "share_of_its_oxygens_on_Si": 0.2, "share_of_its_oxygens_on_Hf": 0.67}}, "Si_O_Si_bridges": 46, "oxygens_on_one_Si": 5, "O_O_bonds": 0}, "structure_from_the_learned_potentials": {"cell_angstrom": [10.5, 10.5, 29.0], "elements": "Si O Si Si Si O O O O Si O O Si O O O O O Si O O Si O O Si Si O Si O Si O O O O Si O O Si O Si O O O Si Si O Si Si Si O Si O O O Si O O O O O O O O Si O O O O O Si O O Hf O Hf O O O O O O Hf O O O Hf Hf O Hf O O Hf Hf Hf O O Hf O Hf O O Hf Hf Hf O Hf O O O Hf O O Hf Hf Hf O O O O O O Hf O O Hf O O O O O O O O O O Hf O O Hf Hf O O O O Ba Ga Ga O O Ga O O O Ga Ba O O Ba Ba O O O", "tags": "000010011100010000011100110110011101101110000110110000111001101111001000221212122212212122222111211121122122221122122121122111222221111112111111111111111111111111", "positions_angstrom": [[8.664, 9.329, 6.16], [10.185, 8.838, 6.099], [7.684, 6.596, 6.013], [7.259, 2.282, 8.439], [7.683, 8.728, 11.57], [2.057, 10.131, 6.081], [5.978, 1.662, 7.645], [2.771, 7.415, 12.122], [4.888, 6.364, 12.521], [2.858, 2.411, 8.947], [9.453, 3.037, 5.166], [3.985, 9.291, 7.556], [4.941, 5.082, 6.186], [10.15, 10.315, 9.489], [10.035, 4.465, 7.416], [1.264, 8.725, 8.145], [8.048, 9.364, 7.68], [1.68, 3.224, 8.213], [7.469, 8.053, 8.48], [3.81, 0.045, 12.064], [3.786, 7.441, 9.824], [2.542, 0.597, 11.251], [6.226, 5.941, 5.67], [8.746, 0.332, 5.55], [5.256, 4.406, 9.112], [3.873, 6.384, 11.169], [8.416, 2.32, 7.324], [9.125, 0.644, 10.38], [4.228, 3.192, 9.118], [5.539, 1.998, 6.1], [4.389, 0.881, 5.829], [0.522, 6.096, 12.251], [0.504, 8.072, 10.653], [7.899, 1.344, 9.606], [3.386, 0.126, 6.871], [2.528, 2.003, 10.482], [0.446, 4.834, 9.894], [2.026, 5.938, 6.034], [8.438, 10.226, 11.566], [5.211, 10.263, 11.3], [6.774, 3.696, 9.133], [6.88, 1.986, 5.177], [7.811, 8.13, 5.412], [4.512, 8.522, 8.858], [0.859, 4.606, 8.33], [9.771, 1.843, 11.254], [0.289, 2.094, 12.52], [1.22, 8.806, 6.523], [1.183, 4.88, 11.364], [2.747, 5.142, 11.063], [9.922, 4.499, 5.786], [8.8, 5.603, 5.391], [1.813, 5.718, 7.635], [5.887, 7.891, 8.339], [1.168, 7.611, 12.086], [0.885, 3.557, 12.258], [6.158, 9.146, 11.978], [4.932, 5.23, 7.79], [3.539, 5.602, 5.568], [2.144, 9.959, 10.215], [1.428, 0.863, 12.397], [0.9, 5.006, 5.27], [4.944, 9.823, 9.793], [0.867, 9.225, 9.595], [7.849, 8.122, 10.049], [8.187, 7.626, 12.558], [4.967, 3.49, 5.876], [1.839, 7.519, 5.781], [0.746, 8.608, 13.278], [8.409, 1.913, 5.753], [7.998, 6.759, 7.628], [3.024, 1.074, 8.114], [6.193, 5.337, 22.308], [7.305, 3.587, 22.017], [1.917, 6.895, 18.876], [10.026, 0.084, 21.82], [10.292, 3.494, 17.867], [7.636, 1.838, 23.831], [3.364, 5.754, 19.774], [4.827, 1.834, 23.783], [10.025, 3.58, 21.816], [3.529, 0.084, 23.406], [8.942, 8.777, 19.441], [2.057, 0.083, 22.014], [7.307, 0.089, 22.018], [10.28, 8.926, 17.668], [0.942, 1.834, 22.297], [5.883, 5.212, 20.192], [0.943, 8.834, 22.299], [2.385, 8.835, 23.829], [2.384, 1.837, 23.823], [8.781, 3.584, 23.404], [0.943, 5.333, 22.298], [4.3, 3.863, 19.761], [8.694, 5.41, 19.723], [5.543, 9.664, 17.276], [6.194, 8.838, 22.306], [3.425, 0.556, 17.974], [7.11, 8.768, 18.287], [4.644, 4.172, 17.732], [4.777, 0.087, 21.823], [5.646, 1.084, 18.108], [9.902, 3.812, 19.802], [8.78, 0.086, 23.406], [7.638, 5.335, 23.834], [3.101, 4.145, 16.527], [10.079, 1.835, 23.776], [4.828, 5.336, 23.782], [2.056, 7.084, 22.016], [6.191, 1.837, 22.307], [9.235, 5.084, 15.806], [2.581, 3.168, 19.052], [3.53, 7.083, 23.408], [3.527, 3.584, 23.406], [1.767, 1.643, 18.231], [10.024, 7.083, 21.816], [4.827, 8.834, 23.779], [4.082, 7.824, 15.343], [2.384, 5.334, 23.828], [1.97, 2.524, 16.435], [8.497, 2.372, 19.789], [8.783, 7.084, 23.407], [7.637, 8.84, 23.833], [0.562, 1.81, 20.159], [5.033, 7.012, 19.687], [3.647, 7.964, 18.548], [4.776, 7.084, 21.823], [10.079, 5.332, 23.773], [4.776, 3.584, 21.824], [2.056, 3.586, 22.011], [10.079, 8.829, 23.775], [1.648, 8.413, 17.192], [8.476, 8.459, 16.86], [0.766, 5.446, 20.181], [7.86, 3.116, 13.11], [3.573, 9.127, 16.78], [10.338, 1.616, 13.969], [7.305, 7.088, 22.023], [9.232, 0.58, 19.855], [1.053, 10.315, 14.388], [7.477, 0.296, 18.678], [0.899, 8.315, 19.93], [6.125, 8.666, 20.173], [6.258, 6.971, 18.104], [7.315, 5.324, 11.865], [9.698, 6.986, 19.937], [7.263, 1.793, 12.268], [5.894, 1.23, 11.39], [10.327, 6.798, 18.066], [4.007, 6.544, 14.145], [5.467, 2.178, 19.775], [2.683, 10.265, 15.312], [10.408, 0.41, 18.187], [10.493, 5.161, 17.068], [7.155, 4.66, 17.732], [1.832, 5.516, 17.166], [6.458, 2.161, 16.768], [8.92, 1.89, 16.181], [9.31, 7.344, 14.785], [5.172, 5.376, 10.38], [3.576, 4.917, 14.772], [10.27, 9.857, 15.721]]}, "structure_after_r2SCAN": {"cell_angstrom": [10.5, 10.5, 29.0], "elements": "Si O Si Si Si O O O O Si O O Si O O O O O Si O O Si O O Si Si O Si O Si O O O O Si O O Si O Si O O O Si Si O Si Si Si O Si O O O Si O O O O O O O O Si O O O O O Si O O Hf O Hf O O O O O O Hf O O O Hf Hf O Hf O O Hf Hf Hf O O Hf O Hf O O Hf Hf Hf O Hf O O O Hf O O Hf Hf Hf O O O O O O Hf O O Hf O O O O O O O O O O Hf O O Hf Hf O O O O Ba Ga Ga O O Ga O O O Ga Ba O O Ba Ba O O O", "tags": "000010011100010000011100110110011101101110000110110000111001101111001000221212122212212122222111211121122122221122122121122111222221111112111111111111111111111111", "positions_angstrom": [[8.664, 9.329, 6.16], [10.185, 8.838, 6.099], [7.684, 6.596, 6.013], [7.259, 2.282, 8.439], [7.558, 8.657, 11.577], [2.057, 10.131, 6.081], [5.978, 1.662, 7.645], [2.787, 7.449, 12.089], [4.713, 6.156, 12.634], [2.876, 2.428, 8.945], [9.453, 3.037, 5.166], [3.985, 9.291, 7.556], [4.941, 5.082, 6.186], [10.085, 10.278, 9.545], [10.035, 4.465, 7.416], [1.264, 8.725, 8.145], [8.048, 9.364, 7.68], [1.68, 3.224, 8.213], [7.469, 8.053, 8.48], [3.744, 0.089, 12.059], [3.801, 7.428, 9.819], [2.472, 0.648, 11.266], [6.226, 5.941, 5.67], [8.746, 0.332, 5.55], [5.289, 4.435, 9.145], [3.88, 6.338, 11.17], [8.416, 2.32, 7.324], [9.047, 0.626, 10.395], [4.236, 3.223, 9.11], [5.539, 1.998, 6.1], [4.389, 0.881, 5.829], [0.553, 6.178, 12.284], [0.514, 8.024, 10.597], [7.858, 1.269, 9.547], [3.386, 0.126, 6.871], [2.524, 2.034, 10.47], [0.418, 4.896, 9.864], [2.026, 5.938, 6.034], [8.319, 10.238, 11.64], [5.13, 10.288, 11.278], [6.783, 3.7, 9.083], [6.88, 1.986, 5.177], [7.811, 8.13, 5.412], [4.512, 8.522, 8.858], [0.859, 4.606, 8.33], [9.632, 1.864, 11.256], [0.186, 2.183, 12.483], [1.22, 8.806, 6.523], [1.135, 4.965, 11.339], [2.703, 5.152, 11.015], [9.922, 4.499, 5.786], [8.8, 5.603, 5.391], [1.813, 5.718, 7.635], [5.887, 7.891, 8.339], [1.194, 7.696, 12.06], [0.776, 3.634, 12.185], [6.049, 9.134, 11.967], [4.932, 5.23, 7.79], [3.539, 5.602, 5.568], [2.072, 10.001, 10.236], [1.332, 0.972, 12.366], [0.9, 5.006, 5.27], [4.887, 9.836, 9.773], [0.835, 9.224, 9.595], [7.841, 8.231, 10.033], [8.033, 7.551, 12.562], [4.967, 3.49, 5.876], [1.839, 7.519, 5.781], [0.744, 8.791, 13.151], [8.409, 1.913, 5.753], [7.998, 6.759, 7.628], [3.024, 1.074, 8.114], [5.599, 5.352, 22.051], [6.71, 3.603, 21.761], [1.335, 6.732, 18.532], [9.432, 0.1, 21.563], [9.393, 3.534, 17.522], [7.041, 1.854, 23.575], [2.775, 5.696, 19.535], [4.232, 1.85, 23.527], [9.431, 3.596, 21.559], [2.934, 0.1, 23.15], [8.372, 8.691, 19.216], [1.462, 0.099, 21.758], [6.712, 0.105, 21.762], [9.814, 8.863, 17.508], [0.347, 1.85, 22.04], [5.286, 5.19, 19.922], [0.349, 8.85, 22.043], [1.79, 8.851, 23.573], [1.789, 1.852, 23.566], [8.186, 3.6, 23.148], [0.348, 5.349, 22.041], [3.707, 3.849, 19.528], [8.107, 5.371, 19.529], [5.053, 9.604, 17.023], [5.599, 8.854, 22.049], [2.914, 0.386, 17.937], [6.615, 8.698, 18.012], [4.051, 4.187, 17.501], [4.183, 0.103, 21.567], [5.076, 0.986, 17.982], [9.325, 3.784, 19.529], [8.186, 0.102, 23.15], [7.043, 5.351, 23.577], [2.446, 3.89, 16.417], [9.484, 1.851, 23.52], [4.233, 5.351, 23.526], [1.461, 7.1, 21.759], [5.596, 1.853, 22.05], [8.573, 5.17, 15.291], [2.024, 3.135, 18.622], [2.935, 7.099, 23.151], [2.932, 3.6, 23.15], [1.257, 1.431, 18.109], [9.429, 7.099, 21.559], [4.232, 8.85, 23.523], [3.632, 7.613, 15.271], [1.79, 5.35, 23.572], [1.357, 2.175, 16.247], [7.929, 2.336, 19.599], [8.188, 7.1, 23.151], [7.042, 8.856, 23.577], [0.024, 1.85, 19.901], [4.468, 7.007, 19.45], [3.036, 7.895, 18.369], [4.181, 7.1, 21.566], [9.484, 5.348, 23.516], [4.181, 3.6, 21.568], [1.462, 3.602, 21.755], [9.484, 8.845, 23.519], [1.122, 8.244, 16.86], [8.029, 8.619, 16.563], [0.175, 5.418, 19.888], [7.495, 2.587, 13.507], [3.143, 8.979, 16.612], [10.19, 1.774, 13.924], [6.711, 7.104, 21.766], [8.614, 0.542, 19.654], [0.886, 10.519, 14.376], [6.944, 0.245, 18.46], [0.302, 8.206, 19.504], [5.551, 8.668, 19.89], [5.71, 6.943, 17.853], [7.061, 5.051, 12.968], [9.114, 6.929, 19.678], [7.269, 1.337, 12.407], [5.89, 1.208, 11.341], [9.667, 6.701, 17.706], [3.598, 6.32, 14.101], [4.902, 2.172, 19.587], [2.546, 10.285, 15.197], [9.878, 0.323, 18.059], [9.757, 5.1, 16.679], [6.549, 4.571, 17.569], [1.137, 5.315, 16.846], [5.819, 2.097, 16.645], [8.3, 1.558, 16.061], [9.411, 7.477, 14.631], [5.192, 5.392, 10.422], [3.033, 4.715, 14.683], [10.026, 9.925, 15.559]]}, "run_times": ["melt and quench of 2 cells with the learned potential PET-MAD, 64 runs (162 atoms): 2,363 to 5,085 s each on 4 vCPUs (AMD EPYC, Intel Xeon).", "r²SCAN relaxation, 128 runs (162 atoms): 105 to 721 s each on 16 vCPUs (AMD EPYC, Intel Xeon).", "HSE06 single point, 4 runs (162 atoms): 420 to 1,134 s each on 16 vCPUs (AMD EPYC, Intel Xeon)."]}